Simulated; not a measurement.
{"formula": "La4Ir2Au", "space_group": "R-3m", "property": "relaxed structure and formation energy", "method": {"name": "r²SCAN+rVV10", "program": "our DFT code", "known_error": "On layered crystals in our tests, it missed measured formation enthalpies by 0.08 eV per atom and volumes by 1.9% on average. Its competing phases and elements may have used any of our builds. Put on one zero, their energies agreed within 0.13 meV per atom in nine of ten, but about one magnetic run in fifty ended in another state."}, "notes": ["A learned potential took the relaxation's first steps, and DFT finished it. No distortion of lower symmetry was looked for, except any that an order of spins or orbitals brings, so the crystal may be unstable against one.", "The values with spin–orbit coupling rest on a further run, with no atom moved. All the others leave it out. In our tests on six compounds, our DFT code and VASP differed by 0.01 eV per atom on average in the coupling's effect on the formation energy.", "The hull is built from a list of measured and predicted phases of these elements, in the same method. Most of those were relaxed by a learned potential and then loosely by DFT, which in a few left the potential's cell as it was.", "In our tests the cohesive energies of 22 transition metals missed by 0.4 eV per atom on average, and a compound carries its elements' errors in proportion.", "The states at the Fermi level are averaged over about 0.1 eV.", "A label such as La1 counts that element's sites, in the structure's order.", "The formation energy is relative to double hcp La, fcc Ir and fcc Au."], "structure": {"cell": {"a": 4.224, "c": 41.134}, "sites": [["La", "6c", 0, 0, 0.1228], ["La", "6c", 0, 0, 0.2849], ["Ir", "6c", 0, 0, 0.4207], ["Au", "3a", 0, 0, 0]], "relaxed_in": "r²SCAN+rVV10", "before_relaxation": {"source": "a calculated one from the Alexandria database", "space_group": "R-3m", "cell": {"a": 4.259, "c": 41.384}, "sites": [["La", "6c", 0, 0, 0.1231], ["La", "6c", 0, 0, 0.2842], ["Ir", "6c", 0, 0, 0.4213], ["Au", "3a", 0, 0, 0]]}}, "values": {"formation_energy_eV_per_atom": -0.712, "energy_above_hull_meV_per_atom": 54, "cohesive_energy_eV_per_atom": 5.84, "band_gap_eV": 0.0, "states_at_fermi_level_per_eV_per_atom": 0.79, "unenhanced_sommerfeld_coefficient_mJ_per_K2_per_mol_of_atoms": 1.86, "density_g_per_cm3": 8.91, "volume_Å3_per_atom": 30.27, "magnetic_order": "none", "formation_energy_with_spin_orbit_eV_per_atom": -0.68, "band_gap_with_spin_orbit_eV": 0.0, "states_at_fermi_level_with_spin_orbit_per_eV_per_atom": 0.8, "dimensions_of_bonding": 2, "is_polar": false, "nearest_neighbours_Å": {"La–Ir": 2.84, "La–Au": 3.15}, "neighbours": {"La1": "3 Ir at 2.84 Å", "La2": "3 Ir at 2.92 Å and 3 Au at 3.15 Å", "Ir": "6 La (3 at 2.84 and 3 at 2.92 Å) [octahedron, angles 86 to 96°]", "Au": "6 La at 3.15 Å [octahedron, angles 84 to 96°]"}, "shortest_distances_of_other_pairs_Å": {"La–La": 3.91}, "lowest_mixture_of_other_formulas": [{"formula": "La5Ir3", "space_group": "P4/ncc", "share_of_atoms": 0.571, "formation_energy_eV_per_atom": -0.695, "structure_is_from": "the Materials Project"}, {"formula": "La2IrAu", "space_group": "C2/m", "share_of_atoms": 0.286, "formation_energy_eV_per_atom": -0.858, "structure_is_from": "our own calculations"}, {"formula": "LaAu", "space_group": "Cmcm", "share_of_atoms": 0.143, "formation_energy_eV_per_atom": -0.87, "structure_is_from": "the Materials Project"}], "energy_above_that_mixture_meV_per_atom": 54}, "notes_on_the_results": {"notes": ["The strongest bonds, judged by their lengths, form layers, and the shortest contact between those is La–La at 4.36 Å.", "Another structure of this formula, one built by analogy with a form of La₄Ir₂Tl, in space group Pnma, lies 53 meV per atom below the crystal. That structure has a formation energy of −0.765 eV per atom and 28.4 Å³ per atom, and is listed with 28 atoms in its primitive cell. On its own mesh of k-points, that structure's gap is zero in r²SCAN+rVV10.", "No lower state came from starting with parallel or opposed spins."]}, "run_times": {"relaxation_and_ground_state": ["The learned potential PET-MAD, first guess at the structure, which DFT may not use (7 atoms): 18 s on 4 vCPUs (AMD EPYC).", "Our DFT code, r²SCAN+rVV10 single point, 10 runs (7 atoms): from 16 s (169 k-points, light settings) to 40 s (169 k-points, spin-polarised, light settings) on 4 vCPUs (Intel Xeon), summing to 4.7 min.", "Our DFT code, r²SCAN+rVV10 single point, 2 runs (14 atoms, 100 k-points, spin-polarised, light settings): 49 to 50 s each on 16 vCPUs (Intel Xeon).", "Our DFT code, r²SCAN+rVV10 relaxation (7 atoms, 196 k-points, 5 steps): 7 s on 16 vCPUs (Intel Xeon).", "Our DFT code, r²SCAN+rVV10 single point with band energies (7 atoms, 256 k-points, bands at 111 k-points): 10 s on 16 vCPUs (Intel Xeon).", "Our DFT code, r²SCAN+rVV10 single point with density of states (7 atoms, 98 k-points, 784-point k-mesh for the density of states): 35 s on 4 vCPUs (Intel Xeon).", "Our DFT code, r²SCAN+rVV10+SOC single point with density of states (7 atoms, 98 k-points, 784-point k-mesh for the density of states): 31 s on 16 vCPUs (Intel Xeon).", "Together these used 61 vCPU-minutes."]}}